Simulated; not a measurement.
{"series": "addition to dangling bonds, as the face changes (reaction: C₂H₂(g) → C₂H₂*; crystal: diamond; cover of the other sites: H; other atom's group: H; at a bare C atom)", "what_changes": "the face", "about": "These values are gathered from the members' own records, and the series may have further members that aren't given here. A pair of members is compared in the methods that have both. The methods disagree on it if two put it in opposite orders, each by more than any stated margin, and it's otherwise too close to tell if one is within that margin. Signs are counted likewise. A percentage is null where the mean size is within the margin. Agreement between methods doesn't show that they're right.", "quantities": [{"quantity": "the barrier from the lowest earlier minimum on the surface to the saddle, in eV", "methods_and_checks": ["Plane-wave PAW DFT on slabs in the DFT code, with no zero-point terms. A learned potential proposed the structures, r²SCAN+rVV10 converged them, and any other method is a single point on those. This sort of step missed our check against measurements. Against the measured activation energy of acetylene's sticking on Si(001), with zero-point terms added and the lowest of our mechanisms, r²SCAN+rVV10 was 0.50 eV too low (311% of its size). On the same structures the error was 0.48 eV (302%) in HSE06-D3(BJ), 0.41 eV (255%) in rev-vdW-DF2, 0.01 eV (6%) in RPBE. An apparent activation energy of sticking is only a rough measure of the saddle's energy from the gas. RPBE has no dispersion term, so can put a state that dispersion binds, as it does a large adsorbed molecule, far too high. The methods' agreement is therefore also counted without it. A value “on a cluster” is a hybrid's on the slab, corrected to the named method on a cluster that is cut from it, and so isn't independent of that hybrid's."], "members": [{"member": "(001)-2×1", "r²SCAN+rVV10": 0.22, "CCSD(T) on a cluster": 0.31, "HSE06-D3(BJ)": 0.28, "rev-vdW-DF2": 0.2, "RPBE": 0.46, "ωB97M-V": 0.31}, {"member": "(111)", "r²SCAN+rVV10": 0.27, "CCSD(T) on a cluster": 0.38, "HSE06-D3(BJ)": 0.35, "rev-vdW-DF2": 0.24, "RPBE": 0.56, "ωB97M-V": 0.4}], "agreement": {"margin": 0.03, "all methods but CCSD(T) on a cluster and RPBE": {"on_each_member's_sign": {"agree": 2, "disagree": 0}, "on_each_pair's_order": {"agree": 1, "disagree": 0}}, "all methods": {"on_each_member's_sign": {"agree": 2, "disagree": 0}, "on_each_pair's_order": {"agree": 1, "disagree": 0}}, "HSE06-D3(BJ) against r²SCAN+rVV10": {"on_each_member's_sign": {"agree": 2, "disagree": 0}, "on_each_pair's_order": {"agree": 1, "disagree": 0}, "mean_difference": 0.07, "mean_absolute_difference_as_percent_of_the_mean_size": 28.6, "mean_absolute_difference_in_changes_between_members_as_percent_of_their_mean_size": 40.0}, "rev-vdW-DF2 against r²SCAN+rVV10": {"on_each_member's_sign": {"agree": 2, "disagree": 0}, "on_each_pair's_order": {"agree": 1, "disagree": 0}, "mean_difference": -0.025, "mean_absolute_difference_as_percent_of_the_mean_size": 10.2, "mean_absolute_difference_in_changes_between_members_as_percent_of_their_mean_size": 20.0}, "ωB97M-V against r²SCAN+rVV10": {"on_each_member's_sign": {"agree": 2, "disagree": 0}, "on_each_pair's_order": {"agree": 1, "disagree": 0}, "mean_difference": 0.11, "mean_absolute_difference_as_percent_of_the_mean_size": 44.9, "mean_absolute_difference_in_changes_between_members_as_percent_of_their_mean_size": 80.0}, "CCSD(T) on a cluster against r²SCAN+rVV10": {"on_each_member's_sign": {"agree": 2, "disagree": 0}, "on_each_pair's_order": {"agree": 1, "disagree": 0}, "mean_difference": 0.1, "mean_absolute_difference_as_percent_of_the_mean_size": 40.8, "mean_absolute_difference_in_changes_between_members_as_percent_of_their_mean_size": 40.0}, "RPBE against r²SCAN+rVV10": {"on_each_member's_sign": {"agree": 2, "disagree": 0}, "on_each_pair's_order": {"agree": 1, "disagree": 0}, "mean_difference": 0.265, "mean_absolute_difference_as_percent_of_the_mean_size": 108.2, "mean_absolute_difference_in_changes_between_members_as_percent_of_their_mean_size": 100.0}}}, {"quantity": "the largest rise on the whole way from the reactants to the products, any desorption included, in eV", "methods_and_checks": ["Plane-wave PAW DFT on slabs in the DFT code, with no zero-point terms. A learned potential proposed the structures, r²SCAN+rVV10 converged them, and any other method is a single point on those. This sort of step missed our check against measurements. Against the measured activation energy of acetylene's sticking on Si(001), with zero-point terms added and the lowest of our mechanisms, r²SCAN+rVV10 was 0.50 eV too low (311% of its size). On the same structures the error was 0.48 eV (302%) in HSE06-D3(BJ), 0.41 eV (255%) in rev-vdW-DF2, 0.01 eV (6%) in RPBE. An apparent activation energy of sticking is only a rough measure of the saddle's energy from the gas. RPBE has no dispersion term, so can put a state that dispersion binds, as it does a large adsorbed molecule, far too high. The methods' agreement is therefore also counted without it. A value “on a cluster” is a hybrid's on the slab, corrected to the named method on a cluster that is cut from it, and so isn't independent of that hybrid's."], "members": [{"member": "(001)-2×1", "r²SCAN+rVV10": 0.22, "CCSD(T) on a cluster": 0.31, "HSE06-D3(BJ)": 0.28, "rev-vdW-DF2": 0.2, "RPBE": 0.46, "ωB97M-V": 0.31}, {"member": "(111)", "r²SCAN+rVV10": 0.27, "CCSD(T) on a cluster": 0.38, "HSE06-D3(BJ)": 0.35, "rev-vdW-DF2": 0.24, "RPBE": 0.59, "ωB97M-V": 0.4}], "agreement": {"margin": 0.03, "all methods but CCSD(T) on a cluster and RPBE": {"on_each_member's_sign": {"agree": 2, "disagree": 0}, "on_each_pair's_order": {"agree": 1, "disagree": 0}}, "all methods": {"on_each_member's_sign": {"agree": 2, "disagree": 0}, "on_each_pair's_order": {"agree": 1, "disagree": 0}}, "HSE06-D3(BJ) against r²SCAN+rVV10": {"on_each_member's_sign": {"agree": 2, "disagree": 0}, "on_each_pair's_order": {"agree": 1, "disagree": 0}, "mean_difference": 0.07, "mean_absolute_difference_as_percent_of_the_mean_size": 28.6, "mean_absolute_difference_in_changes_between_members_as_percent_of_their_mean_size": 40.0}, "rev-vdW-DF2 against r²SCAN+rVV10": {"on_each_member's_sign": {"agree": 2, "disagree": 0}, "on_each_pair's_order": {"agree": 1, "disagree": 0}, "mean_difference": -0.025, "mean_absolute_difference_as_percent_of_the_mean_size": 10.2, "mean_absolute_difference_in_changes_between_members_as_percent_of_their_mean_size": 20.0}, "ωB97M-V against r²SCAN+rVV10": {"on_each_member's_sign": {"agree": 2, "disagree": 0}, "on_each_pair's_order": {"agree": 1, "disagree": 0}, "mean_difference": 0.11, "mean_absolute_difference_as_percent_of_the_mean_size": 44.9, "mean_absolute_difference_in_changes_between_members_as_percent_of_their_mean_size": 80.0}, "CCSD(T) on a cluster against r²SCAN+rVV10": {"on_each_member's_sign": {"agree": 2, "disagree": 0}, "on_each_pair's_order": {"agree": 1, "disagree": 0}, "mean_difference": 0.1, "mean_absolute_difference_as_percent_of_the_mean_size": 40.8, "mean_absolute_difference_in_changes_between_members_as_percent_of_their_mean_size": 40.0}, "RPBE against r²SCAN+rVV10": {"on_each_member's_sign": {"agree": 2, "disagree": 0}, "on_each_pair's_order": {"agree": 1, "disagree": 0}, "mean_difference": 0.28, "mean_absolute_difference_as_percent_of_the_mean_size": 114.3, "mean_absolute_difference_in_changes_between_members_as_percent_of_their_mean_size": 160.0}}}, {"quantity": "the saddle's energy from the gas, in eV", "methods_and_checks": ["Plane-wave PAW DFT on slabs in the DFT code, with no zero-point terms. A learned potential proposed the structures, r²SCAN+rVV10 converged them, and any other method is a single point on those. This sort of step missed our check against measurements. Against the measured activation energy of acetylene's sticking on Si(001), with zero-point terms added and the lowest of our mechanisms, r²SCAN+rVV10 was 0.50 eV too low (311% of its size). On the same structures the error was 0.48 eV (302%) in HSE06-D3(BJ), 0.41 eV (255%) in rev-vdW-DF2, 0.01 eV (6%) in RPBE. An apparent activation energy of sticking is only a rough measure of the saddle's energy from the gas. RPBE has no dispersion term, so can put a state that dispersion binds, as it does a large adsorbed molecule, far too high. The methods' agreement is therefore also counted without it. A value “on a cluster” is a hybrid's on the slab, corrected to the named method on a cluster that is cut from it, and so isn't independent of that hybrid's."], "members": [{"member": "(001)-2×1", "r²SCAN+rVV10": -0.01, "CCSD(T) on a cluster": 0.06, "HSE06-D3(BJ)": 0.03, "rev-vdW-DF2": -0.03, "RPBE": 0.46, "ωB97M-V": 0.07}, {"member": "(111)", "r²SCAN+rVV10": 0.05, "CCSD(T) on a cluster": 0.14, "HSE06-D3(BJ)": 0.11, "rev-vdW-DF2": 0.03, "RPBE": 0.59, "ωB97M-V": 0.16}], "agreement": {"margin": 0.03, "all methods but CCSD(T) on a cluster and RPBE": {"on_each_member's_sign": {"agree": 0, "disagree": 0, "too_close_to_tell": 2}, "on_each_pair's_order": {"agree": 1, "disagree": 0}}, "all methods": {"on_each_member's_sign": {"agree": 0, "disagree": 0, "too_close_to_tell": 2}, "on_each_pair's_order": {"agree": 1, "disagree": 0}}, "HSE06-D3(BJ) against r²SCAN+rVV10": {"on_each_member's_sign": {"agree": 1, "disagree": 0, "too_close_to_tell": 1}, "on_each_pair's_order": {"agree": 1, "disagree": 0}, "mean_difference": 0.05, "mean_absolute_difference_as_percent_of_the_mean_size": 166.7, "mean_absolute_difference_in_changes_between_members_as_percent_of_their_mean_size": 33.3}, "rev-vdW-DF2 against r²SCAN+rVV10": {"on_each_member's_sign": {"agree": 0, "disagree": 0, "too_close_to_tell": 2}, "on_each_pair's_order": {"agree": 1, "disagree": 0}, "mean_difference": -0.02, "mean_absolute_difference_as_percent_of_the_mean_size": 66.7, "mean_absolute_difference_in_changes_between_members_as_percent_of_their_mean_size": 0.0}, "ωB97M-V against r²SCAN+rVV10": {"on_each_member's_sign": {"agree": 1, "disagree": 0, "too_close_to_tell": 1}, "on_each_pair's_order": {"agree": 1, "disagree": 0}, "mean_difference": 0.095, "mean_absolute_difference_as_percent_of_the_mean_size": 316.7, "mean_absolute_difference_in_changes_between_members_as_percent_of_their_mean_size": 50.0}, "CCSD(T) on a cluster against r²SCAN+rVV10": {"on_each_member's_sign": {"agree": 1, "disagree": 0, "too_close_to_tell": 1}, "on_each_pair's_order": {"agree": 1, "disagree": 0}, "mean_difference": 0.08, "mean_absolute_difference_as_percent_of_the_mean_size": 266.7, "mean_absolute_difference_in_changes_between_members_as_percent_of_their_mean_size": 33.3}, "RPBE against r²SCAN+rVV10": {"on_each_member's_sign": {"agree": 1, "disagree": 0, "too_close_to_tell": 1}, "on_each_pair's_order": {"agree": 1, "disagree": 0}, "mean_difference": 0.505, "mean_absolute_difference_as_percent_of_the_mean_size": 1683.3, "mean_absolute_difference_in_changes_between_members_as_percent_of_their_mean_size": 116.7}}}, {"quantity": "the adsorption energy, in eV", "methods_and_checks": ["Plane-wave PAW DFT on slabs in the DFT code, with no zero-point terms. A learned potential proposed the structures, r²SCAN+rVV10 converged them, and any other method is a single point on those. This sort of step missed our check against measurements. Against the measured activation energy of acetylene's sticking on Si(001), with zero-point terms added and the lowest of our mechanisms, r²SCAN+rVV10 was 0.50 eV too low (311% of its size). On the same structures the error was 0.48 eV (302%) in HSE06-D3(BJ), 0.41 eV (255%) in rev-vdW-DF2, 0.01 eV (6%) in RPBE. An apparent activation energy of sticking is only a rough measure of the saddle's energy from the gas. RPBE has no dispersion term, so can put a state that dispersion binds, as it does a large adsorbed molecule, far too high. The methods' agreement is therefore also counted without it. A value “on a cluster” is a hybrid's on the slab, corrected to the named method on a cluster that is cut from it, and so isn't independent of that hybrid's."], "members": [{"member": "(001)-2×1", "r²SCAN+rVV10": -0.23, "CCSD(T) on a cluster": -0.24, "HSE06-D3(BJ)": -0.25, "rev-vdW-DF2": -0.23, "RPBE": 0.0, "ωB97M-V": -0.24}, {"member": "(111)", "r²SCAN+rVV10": -0.22, "CCSD(T) on a cluster": -0.25, "HSE06-D3(BJ)": -0.24, "rev-vdW-DF2": -0.21, "RPBE": 0.04, "ωB97M-V": -0.24}], "agreement": {"margin": 0.03, "all methods but CCSD(T) on a cluster and RPBE": {"on_each_member's_sign": {"agree": 2, "disagree": 0}, "on_each_pair's_order": {"agree": 0, "disagree": 0, "too_close_to_tell": 1}}, "all methods": {"on_each_member's_sign": {"agree": 0, "disagree": 1, "too_close_to_tell": 1}, "on_each_pair's_order": {"agree": 0, "disagree": 0, "too_close_to_tell": 1}}, "HSE06-D3(BJ) against r²SCAN+rVV10": {"on_each_member's_sign": {"agree": 2, "disagree": 0}, "on_each_pair's_order": {"agree": 0, "disagree": 0, "too_close_to_tell": 1}, "mean_difference": -0.02, "mean_absolute_difference_as_percent_of_the_mean_size": 8.9, "mean_absolute_difference_in_changes_between_members_as_percent_of_their_mean_size": null}, "rev-vdW-DF2 against r²SCAN+rVV10": {"on_each_member's_sign": {"agree": 2, "disagree": 0}, "on_each_pair's_order": {"agree": 0, "disagree": 0, "too_close_to_tell": 1}, "mean_difference": 0.005, "mean_absolute_difference_as_percent_of_the_mean_size": 2.2, "mean_absolute_difference_in_changes_between_members_as_percent_of_their_mean_size": null}, "ωB97M-V against r²SCAN+rVV10": {"on_each_member's_sign": {"agree": 2, "disagree": 0}, "on_each_pair's_order": {"agree": 0, "disagree": 0, "too_close_to_tell": 1}, "mean_difference": -0.015, "mean_absolute_difference_as_percent_of_the_mean_size": 6.7, "mean_absolute_difference_in_changes_between_members_as_percent_of_their_mean_size": null}, "CCSD(T) on a cluster against r²SCAN+rVV10": {"on_each_member's_sign": {"agree": 2, "disagree": 0}, "on_each_pair's_order": {"agree": 0, "disagree": 0, "too_close_to_tell": 1}, "mean_difference": -0.02, "mean_absolute_difference_as_percent_of_the_mean_size": 8.9, "mean_absolute_difference_in_changes_between_members_as_percent_of_their_mean_size": null}, "RPBE against r²SCAN+rVV10": {"on_each_member's_sign": {"agree": 0, "disagree": 1, "too_close_to_tell": 1}, "on_each_pair's_order": {"agree": 0, "disagree": 0, "too_close_to_tell": 1}, "mean_difference": 0.245, "mean_absolute_difference_as_percent_of_the_mean_size": 108.9, "mean_absolute_difference_in_changes_between_members_as_percent_of_their_mean_size": null}}}, {"quantity": "the reaction energy, in eV", "methods_and_checks": ["Plane-wave PAW DFT on slabs in the DFT code, with no zero-point terms. A learned potential proposed the structures, r²SCAN+rVV10 converged them, and any other method is a single point on those. This sort of step missed our check against measurements. Against the measured activation energy of acetylene's sticking on Si(001), with zero-point terms added and the lowest of our mechanisms, r²SCAN+rVV10 was 0.50 eV too low (311% of its size). On the same structures the error was 0.48 eV (302%) in HSE06-D3(BJ), 0.41 eV (255%) in rev-vdW-DF2, 0.01 eV (6%) in RPBE. An apparent activation energy of sticking is only a rough measure of the saddle's energy from the gas. RPBE has no dispersion term, so can put a state that dispersion binds, as it does a large adsorbed molecule, far too high. The methods' agreement is therefore also counted without it. A value “on a cluster” is a hybrid's on the slab, corrected to the named method on a cluster that is cut from it, and so isn't independent of that hybrid's."], "members": [{"member": "(001)-2×1", "r²SCAN+rVV10": -1.5, "CCSD(T) on a cluster": -1.42, "HSE06-D3(BJ)": -1.56, "rev-vdW-DF2": -1.4, "RPBE": -0.73, "ωB97M-V": -1.45}, {"member": "(111)", "r²SCAN+rVV10": -1.03, "CCSD(T) on a cluster": -1.0, "HSE06-D3(BJ)": -1.11, "rev-vdW-DF2": -0.95, "RPBE": -0.21, "ωB97M-V": -1.02}], "agreement": {"margin": 0.03, "all methods but CCSD(T) on a cluster and RPBE": {"on_each_member's_sign": {"agree": 2, "disagree": 0}, "on_each_pair's_order": {"agree": 1, "disagree": 0}}, "all methods": {"on_each_member's_sign": {"agree": 2, "disagree": 0}, "on_each_pair's_order": {"agree": 1, "disagree": 0}}, "HSE06-D3(BJ) against r²SCAN+rVV10": {"on_each_member's_sign": {"agree": 2, "disagree": 0}, "on_each_pair's_order": {"agree": 1, "disagree": 0}, "mean_difference": -0.07, "mean_absolute_difference_as_percent_of_the_mean_size": 5.5, "mean_absolute_difference_in_changes_between_members_as_percent_of_their_mean_size": 4.3}, "rev-vdW-DF2 against r²SCAN+rVV10": {"on_each_member's_sign": {"agree": 2, "disagree": 0}, "on_each_pair's_order": {"agree": 1, "disagree": 0}, "mean_difference": 0.09, "mean_absolute_difference_as_percent_of_the_mean_size": 7.1, "mean_absolute_difference_in_changes_between_members_as_percent_of_their_mean_size": 4.3}, "ωB97M-V against r²SCAN+rVV10": {"on_each_member's_sign": {"agree": 2, "disagree": 0}, "on_each_pair's_order": {"agree": 1, "disagree": 0}, "mean_difference": 0.03, "mean_absolute_difference_as_percent_of_the_mean_size": 2.4, "mean_absolute_difference_in_changes_between_members_as_percent_of_their_mean_size": 8.5}, "CCSD(T) on a cluster against r²SCAN+rVV10": {"on_each_member's_sign": {"agree": 2, "disagree": 0}, "on_each_pair's_order": {"agree": 1, "disagree": 0}, "mean_difference": 0.055, "mean_absolute_difference_as_percent_of_the_mean_size": 4.3, "mean_absolute_difference_in_changes_between_members_as_percent_of_their_mean_size": 10.6}, "RPBE against r²SCAN+rVV10": {"on_each_member's_sign": {"agree": 2, "disagree": 0}, "on_each_pair's_order": {"agree": 1, "disagree": 0}, "mean_difference": 0.795, "mean_absolute_difference_as_percent_of_the_mean_size": 62.8, "mean_absolute_difference_in_changes_between_members_as_percent_of_their_mean_size": 10.6}}}]}